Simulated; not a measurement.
{"formula": "Cs3VCl7", "space_group": "P4/mbm", "property": "band gap", "method": {"name": "HSE06, without phonons or spin–orbit coupling", "program": "dft", "known_error": "In our tests on 44 magnetic insulators of 3d metals, HSE06 missed the measured gap, mostly an edge of absorption, by 0.7 eV on average, and was usually too wide."}, "notes": ["HSE06 can hold up moments and open a false gap in a compound that is really a metal, as many with one d electron or a mixed valence are.", "The remaining notes are on the crystal's structure and ground state.", "r²SCAN+U+rVV10 can choose the wrong magnetic order, or give one to a crystal that really has none.", "A U can give moments to a compound with one d electron that really has none, as it does the metal SrVO₃, and VO₂, whose ions really pair."], "caution": "The crystal's structure or ground state is in some doubt; see the notes after the results.", "values": {"band_gap_eV": 1.95, "gap_type": "direct", "valence_top_at": "Γ", "conduction_bottom_at": "Γ", "least_direct_gap_eV": 1.95, "sizes_of_the_largest_moments_within_atomic_spheres_μB": {"V": 0.94}}, "structure": {"cell": {"a": 9.83, "c": 7.112}, "sites": [["Cs", "2a", 0, 0, 0], ["Cs", "4h", 0.1789, 0.6789, 0.5], ["V", "2d", 0, 0.5, 0], ["Cl", "2b", 0, 0, 0.5], ["Cl", "4g", 0.1671, 0.6671, 0], ["Cl", "8k", 0.3829, 0.8829, 0.2299]], "relaxed_in": "r²SCAN+U+rVV10 (U = 1 eV on V)", "starting_structure": "a calculated one from the Alexandria database"}, "ground_state": {"method": "r²SCAN+U+rVV10", "program": "dft", "energy_above_hull_meV_per_atom": 31, "band_gap_eV": 0.97, "magnetic_order": "ferromagnetic", "kind_of_order_is_decided_in_this_method": false}, "notes_on_the_results": {"notes": ["Both edges belong to the majority spin.", "The remaining notes are on the crystal's structure and ground state.", "The magnetic order is undecided, since the lowest states are too close to rank with confidence."]}, "run_times": {"this_property": ["HSE06 single point with band energies (22 atoms, 3×3×3 k-mesh, bands at 5 k-points, spin-polarised): 45 s on 32 vCPUs (Intel Xeon)."]}}